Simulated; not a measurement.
{"subject": "Diffusion of Al along the Σ3 (112)[1-10] symmetric tilt boundary of W (bcc)", "series": ["Solutes and the host's own atoms diffusing along the Σ3 (112)[1-10] symmetric tilt boundary of W (bcc), in which the moving element changes", "Diffusion of Al along grain boundaries of W (bcc), in which the boundary changes", "Diffusion of Al along the Σ3 (112)[1-10] symmetric tilt boundary of metals, in which the host changes"], "method": "Plane-wave PAW r²SCAN, at a cutoff of 330 eV, with no spin–orbit coupling, zero-point energy, tunnelling or entropy. The periodic cell has 120 sites and one defect, 9.0 Å from its images. Its size is fixed, as are the atoms at its second boundary, 13.0 Å away. The perfect crystal's cell has 128 sites, and meshes that are about as dense. A learned potential proposed the defect's forms and the hops between them, some of several atoms at once, within about 4.5 Å of the boundary. An optimiser of ours then relaxed on r²SCAN's forces the forms that might be lowest, and the forms and saddles of the lowest routes, aiming at 0.03 eV/Å, on 6 k-points and with a Gaussian smearing of 0.25 eV. Those runs had no spin. It passed by those of the host's hops that the potential, corrected by the case's DFT results, put about 0.3 eV or more under their route's top. Hops in which atoms pass from site to site in a ring round the cell were left out. Each relaxed hop was traced from end to end, in steps that move no atom by more than about 1 Å, so a short one may have no points but its ends and its top. No frequencies were calculated. Each energy is a single point on 30 k-points, with a search for lower electronic states, extrapolated from a smearing of 0.15 eV. There the program solves a few k-points and interpolates to the rest, and the search's trials take a coarser mesh. The other methods are such single points on r²SCAN's deciding structures, on 30 k-points, scaled to their own volume of W: PBEsol (330 eV, lengths × 0.9952) and RPBE (330 eV, lengths × 1.0091). Lengths, charges and moments are r²SCAN's. A route is a chain of hops that carries Al on without end, at least partly along the named direction, and its migration barrier is its highest point over that defect's lowest form. A guest and its vacancy or extra atom travel together, within about half the cell's width, so routes on which they part are left out. Each activation energy counts from the lowest state in its own cell, so where the boundary binds the mover it can have a higher one than the crystal and still carry more. An activation energy adds the cost of forming that defect from the lowest state of Al in the same cell, with the host's atoms taken from or given to the perfect crystal.", "known_errors": "In random cases without a gap, a second search, twice as hard and on another potential, changed the easiest direction's value by 0.03 eV on average (2% of the mean value), and by over 0.1 eV in 4 of 32, and the other direction's by 0.02 eV on average (1% of the mean value), and by over 0.1 eV in 3 of 32. In tests, mostly of metals' grain boundaries, a new search in a cell of about twice the area changed the easiest direction's value by 0.15 eV on average (8% of the mean value), and by over 0.1 eV in 7 of 12, and the other direction's by 0.13 eV on average (6% of the mean value), and by over 0.1 eV in 3 of 11. One ordered boundary or interface at 0 K isn't a real one, which is more disordered and has many routes.", "lab_check": "This sort missed its lab check, of activation energies in metals. Differences between guests in one metal were off by 0.41 eV, or 148% of their measured size. Differences between metals' self-diffusion were off by 0.50 eV, or 54% of their measured size. Most guests' measurements are of the triple product, which includes segregation, and were compared with the route's top over the guest in the perfect crystal. The median of three of our higher-energy boundaries stood for a polycrystal. Each was taken in its easiest direction, though a real polycrystal needs the harder ones too.", "clean_boundary": {"method": "r²SCAN", "crystal": "bcc", "sigma": 3, "disorientation_deg": 60.0, "energy_J_m2": 0.831, "excess_volume_A": 0.09, "work_of_separation_J_m2": 6.65, "roomiest_hole_radius_A": 1.97, "roomiest_hole_radius_in_the_bulk_A": 1.77, "repeat_in_coincidence_cells": 1, "found_by": "A search of 3,727 trials on interatomic potentials, ranked by the learned PET-MAD, varied the grains' slide, the boundary's number of atoms and its repeat, at the crystal's composition. r²SCAN relaxed the lowest candidates, and this is the lowest of those that ended soundly, or the simplest that ties with it."}, "in_the_perfect_crystal": [{"defect": "Al on a site", "searched": {"PET-MAD": {"starts": 5, "forms": 1}, "r²SCAN": {"forms": 1}}, "forms": [{"form": "A", "Al": {"neighbours_A": {"W": [2.77, 2.77, 2.77, 2.77, 2.77, 2.77, 2.77, 2.77, 3.13, 3.13, 3.13, 3.13, 3.13, 3.13]}, "next_atom_beyond_those_A": 4.48, "Voronoi_volume_A3": 16.1, "from_the_nearest_W_site_A": 0.0, "Bader_charge_e": 1.59}, "over_the_lowest_form_eV": {"r²SCAN": 0.0}}], "lowest_form_over_the_lowest_state_of_Al_here_eV": {"r²SCAN": 0.0, "PBEsol": 0.0, "RPBE": 0.0}}, {"defect": "Al in place of W, with one W vacancy", "searched": {"PET-MAD": {"starts": 25, "forms": 6, "paths": 15}, "r²SCAN": {"forms": 2, "paths": 2, "further_tops_looked_at": 1}}, "forms": [{"form": "A", "Al": {"neighbours_A": {"W": [2.73, 2.73, 2.73, 2.8, 2.8, 2.8, 2.9, 3.03, 3.03, 3.03, 3.23, 3.23, 3.24]}, "next_atom_beyond_those_A": 4.32, "Voronoi_volume_A3": 17.9, "from_the_nearest_W_site_A": 0.16, "Bader_charge_e": 1.47}, "emptiest_W_site_before_it_was_emptied": {"neighbours_A": {"W": [2.74, 2.74, 2.74, 2.74, 2.74, 2.74, 2.74, 2.74, 3.17, 3.17, 3.17, 3.17, 3.17, 3.17]}, "next_atom_beyond_those_A": 4.48, "Voronoi_volume_A3": 15.9}, "nearest_atom_to_that_site_now_A": 2.58, "Al_to_that_A": 2.58, "over_the_lowest_form_eV": {"r²SCAN": 0.0}}, {"form": "B", "Al": {"neighbours_A": {"W": [2.76, 2.76, 2.76, 2.76, 2.77, 2.77, 2.77, 2.77, 3.12, 3.12, 3.12, 3.13, 3.14]}, "next_atom_beyond_those_A": 4.46, "Voronoi_volume_A3": 16.4, "from_the_nearest_W_site_A": 0.01, "Bader_charge_e": 1.46}, "emptiest_W_site_before_it_was_emptied": {"neighbours_A": {"W": [2.74, 2.74, 2.74, 2.74, 2.74, 2.74, 2.74, 2.74, 3.17, 3.17, 3.17, 3.17, 3.17, 3.17]}, "next_atom_beyond_those_A": 4.48, "Voronoi_volume_A3": 15.9}, "nearest_atom_to_that_site_now_A": 2.71, "Al_to_that_A": 3.16, "over_the_lowest_form_eV": {"r²SCAN": 0.46}}], "lowest_form_over_the_lowest_state_of_Al_here_eV": {"r²SCAN": 3.38, "PBEsol": 3.24, "RPBE": 3.02}, "main_hops": [{"hop": 1, "between_forms": ["A", "A"], "atoms_that_move_A": [["Al", 2.42]], "Al_at_the_top": {"neighbours_A": {"W": [2.66, 2.66, 2.66, 2.66, 2.66, 2.66]}, "next_atom_beyond_those_A": 3.41, "Voronoi_volume_A3": 19.5, "Bader_charge_e": 1.74}, "top_over_its_two_ends_eV": {"r²SCAN": [0.67, 0.67]}, "top_over_the_lowest_form_eV": {"r²SCAN": 0.67}}, {"hop": 2, "between_forms": ["A", "B"], "atoms_that_move_A": [["W", 2.69]], "W_at_the_top": {"neighbours_A": {"W": [2.65, 2.66, 2.68, 2.7, 2.7], "Al": [2.69]}, "next_atom_beyond_those_A": 3.28, "Voronoi_volume_A3": 19.5, "Bader_charge_e": -0.21}, "top_over_its_two_ends_eV": {"r²SCAN": [2.13, 1.67]}, "top_over_the_lowest_form_eV": {"r²SCAN": 2.13}}], "lowest_route_in_any_direction": {"hops_in_a_repeat": 5, "repeat_A": 2.74, "highest_hop": 2, "migration_barrier_eV": {"r²SCAN": 2.13, "PBEsol": 1.97, "RPBE": 1.9}}}, {"defect": "Al as an interstitial, or on a site beside an interstitial W atom", "not_calculated": "The learned potential put this defect's forms, and any routes that it found, over 1 eV above another's."}], "at_the_boundary": [{"defect": "Al on a site", "searched": {"PET-MAD": {"starts": 20, "forms": 4}, "r²SCAN": {"forms": 3}}, "forms": [{"form": "A", "Al": {"height_A": 1.39, "neighbours_A": {"W": [2.71, 2.72, 2.73, 2.73, 2.76, 2.8, 2.83, 2.83, 3.07, 3.13, 3.13, 3.14, 3.15]}, "next_atom_beyond_those_A": 3.85, "Voronoi_volume_A3": 16.3, "from_the_nearest_W_site_A": 0.05, "Bader_charge_e": 1.53}, "over_the_lowest_form_eV": {"r²SCAN": 0.0}}], "lowest_form_over_the_lowest_state_of_Al_here_eV": {"r²SCAN": 0.0, "PBEsol": 0.0, "RPBE": 0.0}}, {"defect": "Al in place of W, with one W vacancy", "searched": {"PET-MAD": {"starts": 111, "forms": 85, "paths": 175}, "r²SCAN": {"forms": 14, "paths": 9, "further_tops_looked_at": 1}}, "forms": [{"form": "A", "Al": {"height_A": 1.35, "neighbours_A": {"W": [2.67, 2.68, 2.68, 2.83, 2.88, 2.88, 2.92, 2.98, 2.99, 3.04, 3.34]}, "next_atom_beyond_those_A": 3.34, "Voronoi_volume_A3": 18.2, "from_the_nearest_W_site_A": 0.32, "Bader_charge_e": 1.5}, "emptiest_W_site_before_it_was_emptied": {"height_A": 1.37, "neighbours_A": {"W": [2.72, 2.73, 2.73, 2.74, 2.74, 2.74, 2.79, 2.79, 3.15, 3.16, 3.16, 3.19, 3.19]}, "next_atom_beyond_those_A": 3.88, "Voronoi_volume_A3": 16.2}, "nearest_atom_to_that_site_now_A": 2.42, "Al_to_that_A": 2.42, "over_the_lowest_form_eV": {"r²SCAN": 0.0}}, {"form": "B", "Al": {"height_A": 1.38, "neighbours_A": {"W": [2.67, 2.69, 2.76, 2.76, 2.79, 2.79, 2.95, 2.99, 2.99, 3.21, 3.3, 3.3]}, "next_atom_beyond_those_A": 3.64, "Voronoi_volume_A3": 18.2, "from_the_nearest_W_site_A": 0.2, "Bader_charge_e": 1.47}, "emptiest_W_site_before_it_was_emptied": {"height_A": 1.37, "neighbours_A": {"W": [2.72, 2.73, 2.73, 2.74, 2.74, 2.74, 2.79, 2.79, 3.15, 3.16, 3.16, 3.19, 3.19]}, "next_atom_beyond_those_A": 3.88, "Voronoi_volume_A3": 16.2}, "nearest_atom_to_that_site_now_A": 2.54, "Al_to_that_A": 2.54, "over_the_lowest_form_eV": {"r²SCAN": 0.08}}, {"form": "C", "Al": {"height_A": 2.55, "neighbours_A": {"W": [2.73, 2.74, 2.76, 2.79, 2.79, 2.8, 2.92, 3.0, 3.03, 3.07, 3.22, 3.23, 3.24]}, "next_atom_beyond_those_A": 4.29, "Voronoi_volume_A3": 17.9, "from_the_nearest_W_site_A": 0.17, "Bader_charge_e": 1.36}, "emptiest_W_site_before_it_was_emptied": {"height_A": 1.37, "neighbours_A": {"W": [2.72, 2.73, 2.73, 2.74, 2.74, 2.74, 2.79, 2.79, 3.15, 3.16, 3.16, 3.19, 3.19]}, "next_atom_beyond_those_A": 3.88, "Voronoi_volume_A3": 16.2}, "nearest_atom_to_that_site_now_A": 2.56, "Al_to_that_A": 2.56, "over_the_lowest_form_eV": {"r²SCAN": 0.32}}, {"form": "D", "Al": {"height_A": 1.36, "neighbours_A": {"W": [2.68, 2.72, 2.72, 2.74, 2.75, 2.83, 2.83, 2.83, 3.04, 3.09, 3.1, 3.16, 3.16]}, "next_atom_beyond_those_A": 3.95, "Voronoi_volume_A3": 16.2, "from_the_nearest_W_site_A": 0.1, "Bader_charge_e": 1.53}, "emptiest_W_site_before_it_was_emptied": {"height_A": 1.37, "neighbours_A": {"W": [2.72, 2.73, 2.73, 2.74, 2.74, 2.74, 2.79, 2.79, 3.15, 3.16, 3.16, 3.19, 3.19]}, "next_atom_beyond_those_A": 3.88, "Voronoi_volume_A3": 16.2}, "nearest_atom_to_that_site_now_A": 2.6, "Al_to_that_A": 3.8, "over_the_lowest_form_eV": {"r²SCAN": 0.36}}, {"form": "E", "Al": {"height_A": 1.48, "neighbours_A": {"W": [2.7, 2.72, 2.77, 2.79, 2.8, 2.84, 2.94, 2.99, 3.01, 3.02, 3.26, 3.29]}, "next_atom_beyond_those_A": 3.82, "Voronoi_volume_A3": 18.2, "from_the_nearest_W_site_A": 0.26, "Bader_charge_e": 1.41}, "emptiest_W_site_before_it_was_emptied": {"height_A": 2.63, "neighbours_A": {"W": [2.73, 2.73, 2.74, 2.74, 2.74, 2.75, 2.75, 2.78, 3.16, 3.16, 3.16, 3.16, 3.17, 3.21]}, "next_atom_beyond_those_A": 4.47, "Voronoi_volume_A3": 15.9}, "nearest_atom_to_that_site_now_A": 2.48, "Al_to_that_A": 2.48, "over_the_lowest_form_eV": {"r²SCAN": 0.45}}, {"form": "F", "Al": {"height_A": 1.21, "neighbours_A": {"W": [2.75, 2.78, 2.78, 2.78, 2.78, 2.81, 2.87, 3.07, 3.07, 3.19, 3.21, 3.21]}, "next_atom_beyond_those_A": 3.67, "Voronoi_volume_A3": 18.7, "from_the_nearest_W_site_A": 0.18, "Bader_charge_e": 1.21}, "emptiest_W_site_before_it_was_emptied": {"height_A": 1.37, "neighbours_A": {"W": [2.72, 2.73, 2.73, 2.74, 2.74, 2.74, 2.79, 2.79, 3.15, 3.16, 3.16, 3.19, 3.19]}, "next_atom_beyond_those_A": 3.88, "Voronoi_volume_A3": 16.2}, "nearest_atom_to_that_site_now_A": 2.58, "Al_to_that_A": 2.58, "over_the_lowest_form_eV": {"r²SCAN": 0.49}}, {"form": "G", "Al": {"height_A": 2.64, "neighbours_A": {"W": [2.74, 2.74, 2.78, 2.78, 2.78, 2.78, 2.9, 3.01, 3.01, 3.03, 3.22, 3.22, 3.29]}, "next_atom_beyond_those_A": 4.34, "Voronoi_volume_A3": 17.7, "from_the_nearest_W_site_A": 0.15, "Bader_charge_e": 1.38}, "emptiest_W_site_before_it_was_emptied": {"height_A": 2.63, "neighbours_A": {"W": [2.73, 2.73, 2.74, 2.74, 2.74, 2.75, 2.75, 2.78, 3.16, 3.16, 3.16, 3.16, 3.17, 3.21]}, "next_atom_beyond_those_A": 4.47, "Voronoi_volume_A3": 15.9}, "nearest_atom_to_that_site_now_A": 2.59, "Al_to_that_A": 2.59, "over_the_lowest_form_eV": {"r²SCAN": 0.79}}, {"form": "H", "Al": {"height_A": 2.63, "neighbours_A": {"W": [2.75, 2.76, 2.77, 2.77, 2.77, 2.78, 2.78, 2.8, 3.1, 3.11, 3.12, 3.13, 3.15]}, "next_atom_beyond_those_A": 4.45, "Voronoi_volume_A3": 16.4, "from_the_nearest_W_site_A": 0.03, "Bader_charge_e": 1.39}, "emptiest_W_site_before_it_was_emptied": {"height_A": 1.37, "neighbours_A": {"W": [2.72, 2.73, 2.73, 2.74, 2.74, 2.74, 2.79, 2.79, 3.15, 3.16, 3.16, 3.19, 3.19]}, "next_atom_beyond_those_A": 3.88, "Voronoi_volume_A3": 16.2}, "nearest_atom_to_that_site_now_A": 2.59, "Al_to_that_A": 3.18, "over_the_lowest_form_eV": {"r²SCAN": 0.79}}], "lowest_form_over_the_lowest_state_of_Al_here_eV": {"r²SCAN": 2.8, "PBEsol": 2.77, "RPBE": 2.55}, "main_hops": [{"hop": 1, "between_forms": ["A", "B"], "atoms_that_move_A": [["Al", 2.22]], "Al_at_the_top": {"height_A": 1.26, "neighbours_A": {"W": [2.64, 2.64, 2.67, 2.73, 2.73, 2.77, 3.0, 3.24, 3.25]}, "next_atom_beyond_those_A": 3.6, "Voronoi_volume_A3": 19.4, "Bader_charge_e": 1.61}, "top_over_its_two_ends_eV": {"r²SCAN": [0.31, 0.24]}, "top_over_the_lowest_form_eV": {"r²SCAN": 0.31}}, {"hop": 2, "between_forms": ["E", "C"], "atoms_that_move_A": [["Al", 2.31]], "Al_at_the_top": {"height_A": 1.97, "neighbours_A": {"W": [2.65, 2.67, 2.67, 2.67, 2.68, 2.69]}, "next_atom_beyond_those_A": 3.34, "Voronoi_volume_A3": 19.5}, "top_over_its_two_ends_eV": {"r²SCAN": [0.51, 0.64]}, "top_over_the_lowest_form_eV": {"r²SCAN": 0.96}}, {"hop": 3, "between_forms": ["B", "one that isn't listed"], "atoms_that_move_A": [["W", 2.46]], "W_at_the_top": {"height_A": 0.22, "neighbours_A": {"W": [2.64, 2.64, 2.76, 2.76, 2.78], "Al": [2.87]}, "next_atom_beyond_those_A": 3.19, "Voronoi_volume_A3": 19.9}, "top_over_the_lowest_form_eV": {"r²SCAN": 1.89}}, {"hop": 4, "between_forms": ["F", "D"], "atoms_that_move_A": [["W", 2.7]], "W_at_the_top": {"height_A": 1.33, "neighbours_A": {"W": [2.64, 2.66, 2.67, 2.77, 2.78, 2.88, 3.11, 3.12], "Al": [3.07]}, "next_atom_beyond_those_A": 3.59, "Voronoi_volume_A3": 19.4, "Bader_charge_e": 0.03}, "top_over_its_two_ends_eV": {"r²SCAN": [1.46, 1.58]}, "top_over_the_lowest_form_eV": {"r²SCAN": 1.95}}, {"hop": 5, "between_forms": ["B", "one that isn't listed"], "atoms_that_move_A": [["W", 2.54]], "W_at_the_top": {"height_A": 2.07, "neighbours_A": {"W": [2.64, 2.65, 2.69, 2.73, 2.73], "Al": [2.74]}, "next_atom_beyond_those_A": 3.2, "Voronoi_volume_A3": 19.5, "Bader_charge_e": -0.12}, "top_over_the_lowest_form_eV": {"r²SCAN": 2.14}}, {"hop": 6, "between_forms": ["H", "G"], "atoms_that_move_A": [["W", 2.62]], "W_at_the_top": {"height_A": 1.86, "neighbours_A": {"W": [2.65, 2.67, 2.67, 2.72, 2.75], "Al": [2.69]}, "next_atom_beyond_those_A": 3.16, "Voronoi_volume_A3": 19.3, "Bader_charge_e": -0.24}, "top_over_its_two_ends_eV": {"r²SCAN": [1.41, 1.42]}, "top_over_the_lowest_form_eV": {"r²SCAN": 2.2}}], "lowest_route_along_[1-10]": {"hops_in_a_repeat": 14, "repeat_A": {"[1-10]": 4.48, "[11-1]": 0.0}, "highest_hop": 6, "migration_barrier_eV": {"r²SCAN": 2.2, "PBEsol": 2.05, "RPBE": 1.98}}, "lowest_route_along_[11-1]": {"hops_in_a_repeat": 5, "repeat_A": {"[1-10]": 0.0, "[11-1]": 2.74}, "highest_hop": 4, "migration_barrier_eV": {"r²SCAN": 1.95, "PBEsol": 1.78, "RPBE": 1.74}}}, {"defect": "Al as an interstitial, or on a site beside an interstitial W atom", "not_calculated": "The learned potential put this defect's forms, and any routes that it found, over 1 eV above another's."}], "result": {"in the perfect crystal": {"carried_in_r²SCAN_by": "Al in place of W, with one W vacancy", "activation_energy_eV": {"r²SCAN": 5.51, "PBEsol": 5.21, "RPBE": 4.92}}, "along [1-10]": {"carried_in_r²SCAN_by": "Al in place of W, with one W vacancy", "activation_energy_eV": {"r²SCAN": 5.01, "PBEsol": 4.82, "RPBE": 4.54}}, "along [11-1]": {"carried_in_r²SCAN_by": "Al in place of W, with one W vacancy", "activation_energy_eV": {"r²SCAN": 4.75, "PBEsol": 4.56, "RPBE": 4.29}}, "segregation_energy_eV_negative_if_bound": {"r²SCAN": -0.19, "PBEsol": -0.12, "RPBE": -0.14}, "easiest_top_over_the_lowest_state_in_the_perfect_crystal_eV": {"r²SCAN": 4.56, "PBEsol": 4.44, "RPBE": 4.15}, "easiest_direction_less_the_perfect_crystal_eV": {"r²SCAN": -0.76, "PBEsol": -0.66, "RPBE": -0.63}, "agreement": "The methods agree on the sign. In r²SCAN, PBEsol and RPBE the activation energy is lower along the boundary. They span 0.13 eV, or 17% of the largest.", "with_the_segregation_energy_counted": {"about": "That difference plus the segregation energy is the change in the activation energy of the flux of Al, while it's dilute and in equilibrium with the perfect crystal. A strongly bound one soon fills its sites, and then gains less.", "easiest_direction_less_the_perfect_crystal_eV": {"r²SCAN": -0.94, "PBEsol": -0.77, "RPBE": -0.77}, "agreement": "The methods agree on the sign. In r²SCAN, PBEsol and RPBE that flux has a lower activation energy along the boundary. They span 0.17 eV, or 18% of the largest."}, "log10_rates": {"about": "The common logarithm of (kT/h) exp(−E/kT), per second, with that activation energy as E. The prefactor is assumed, and entropies and correlation are left out, so it may be off by a few powers of ten.", "at_100_C": {"easiest direction": {"r²SCAN": -51.3, "PBEsol": -48.7, "RPBE": -45.1, "spread": 6.2}, "perfect crystal": {"r²SCAN": -61.5, "PBEsol": -57.5, "RPBE": -53.6, "spread": 7.9}}, "at_400_C": {"easiest direction": {"r²SCAN": -22.4, "PBEsol": -21.0, "RPBE": -19.0, "spread": 3.4}, "perfect crystal": {"r²SCAN": -28.1, "PBEsol": -25.9, "RPBE": -23.7, "spread": 4.4}}}}, "structures": {"of": "Al in place of W, with one W vacancy, at the boundary, relaxed in r²SCAN", "cell_A": [[8.9633, 0.0, 0.0], [4.4816, 8.2333, 0.0], [0.0, 0.0, 26.0521]], "boundary_at_z_A": 13.03, "symbols": "W W W W W W W W W W W W W W W W W W W W W W W W W W W W W W W W W W W W W W W W W W W W W W W W W W W W W W W W W W W W W W W W W W W W W W W W W W W W W W W W W W W W W W W W W W W W W W W W W W W W W W W W W W W W W W W W W W W W W W Al", "lowest_form_A": [[0.0, 0.48, 0.0], [2.24, 2.29, 1.37], [2.24, 2.29, 24.68], [4.48, 0.48, 0.0], [6.72, 2.29, 1.37], [6.72, 2.29, 24.68], [4.48, 3.22, 0.0], [6.72, 5.03, 1.37], [6.72, 5.03, 24.68], [4.48, 5.97, 0.0], [6.72, 7.78, 1.37], [6.72, 7.78, 24.68], [8.96, 3.22, 0.0], [11.2, 5.03, 1.37], [11.2, 5.03, 24.68], [8.96, 5.97, 0.0], [11.2, 7.78, 1.37], [11.2, 7.78, 24.68], [0.0, 1.38, 2.64], [2.24, 0.45, 3.94], [0.0, 2.29, 5.23], [2.24, 1.38, 6.54], [-0.0, 0.46, 7.82], [2.24, 2.27, 9.17], [-0.03, 1.37, 10.39], [0.01, 2.26, 13.0], [2.24, 0.46, 14.33], [0.01, 1.38, 15.63], [2.24, 2.29, 16.9], [0.0, 0.47, 18.22], [2.24, 1.38, 19.52], [0.0, 2.29, 20.82], [2.24, 0.45, 22.11], [0.0, 1.38, 23.41], [4.48, 1.38, 2.64], [6.72, 0.45, 3.94], [4.48, 2.29, 5.23], [6.72, 1.37, 6.53], [4.49, 0.46, 7.82], [6.72, 2.29, 9.1], [4.52, 1.37, 10.39], [6.72, 0.42, 11.66], [4.47, 2.26, 13.0], [6.72, 0.47, 14.38], [4.48, 1.38, 15.63], [6.72, 2.3, 16.93], [4.48, 0.47, 18.22], [6.72, 1.38, 19.52], [4.48, 2.29, 20.82], [6.72, 0.45, 22.11], [4.48, 1.38, 23.41], [4.48, 4.12, 2.64], [6.72, 3.19, 3.94], [4.49, 5.03, 5.23], [6.72, 4.12, 6.54], [4.47, 3.21, 7.83], [6.72, 5.03, 9.12], [4.46, 4.09, 10.43], [6.72, 3.22, 11.66], [4.49, 5.02, 13.0], [6.72, 3.2, 14.38], [4.47, 4.11, 15.64], [6.72, 5.04, 16.94], [4.48, 3.21, 18.22], [6.72, 4.12, 19.52], [4.48, 5.03, 20.82], [6.72, 3.2, 22.11], [4.48, 4.13, 23.41], [4.48, 6.87, 2.64], [6.72, 5.94, 3.94], [4.49, 7.78, 5.23], [6.72, 6.86, 6.54], [4.48, 5.95, 7.82], [6.72, 7.79, 9.12], [4.51, 6.85, 10.41], [6.72, 5.97, 11.66], [4.5, 7.77, 13.02], [6.72, 5.93, 14.4], [4.48, 6.86, 15.64], [6.72, 7.78, 16.93], [4.48, 5.96, 18.22], [6.72, 6.86, 19.52], [4.48, 7.78, 20.82], [6.72, 5.94, 22.11], [4.48, 6.87, 23.41], [8.96, 4.12, 2.64], [11.2, 3.19, 3.94], [8.96, 5.03, 5.23], [11.2, 4.11, 6.54], [8.97, 3.21, 7.83], [11.2, 5.02, 9.14], [8.99, 4.09, 10.43], [8.96, 5.02, 13.0], [11.21, 3.23, 14.26], [8.98, 4.11, 15.64], [11.21, 5.04, 16.92], [8.97, 3.21, 18.22], [11.2, 4.12, 19.52], [8.96, 5.03, 20.82], [11.2, 3.2, 22.11], [8.96, 4.13, 23.41], [8.96, 6.87, 2.64], [11.2, 5.94, 3.94], [8.96, 7.78, 5.23], [11.2, 6.85, 6.53], [8.97, 5.95, 7.82], [11.2, 7.77, 9.11], [8.94, 6.86, 10.41], [11.21, 5.9, 11.66], [8.95, 7.77, 13.02], [11.21, 5.97, 14.37], [8.96, 6.86, 15.64], [11.21, 7.79, 16.93], [8.97, 5.96, 18.22], [11.2, 6.86, 19.52], [8.96, 7.78, 20.82], [11.2, 5.94, 22.11], [8.96, 6.87, 23.41], [2.24, 0.78, 11.68]], "top_of_the_easiest_route_A": [[0.0, 0.48, 0.0], [2.24, 2.29, 1.37], [2.24, 2.29, 24.68], [4.48, 0.48, 0.0], [6.72, 2.29, 1.37], [6.72, 2.29, 24.68], [4.48, 3.22, 0.0], [6.72, 5.03, 1.37], [6.72, 5.03, 24.68], [4.48, 5.97, 0.0], [6.72, 7.78, 1.37], [6.72, 7.78, 24.68], [8.96, 3.22, 0.0], [11.2, 5.03, 1.37], [11.2, 5.03, 24.68], [8.96, 5.97, 0.0], [11.2, 7.78, 1.37], [11.2, 7.78, 24.68], [0.0, 1.39, 2.64], [2.24, 0.47, 3.94], [0.0, 2.31, 5.23], [2.24, 1.41, 6.53], [-0.0, 0.5, 7.83], [2.24, 2.32, 9.16], [-0.0, 1.43, 10.4], [-0.03, 2.3, 12.97], [-0.02, 1.31, 15.65], [2.24, 2.22, 16.99], [0.0, 0.42, 18.24], [2.24, 1.34, 19.53], [-0.0, 2.26, 20.83], [2.24, 0.43, 22.12], [0.0, 1.37, 23.42], [4.48, 1.39, 2.64], [6.72, 0.47, 3.94], [4.48, 2.31, 5.23], [6.72, 1.41, 6.53], [4.49, 0.5, 7.83], [6.72, 2.34, 9.11], [4.49, 1.43, 10.4], [6.73, 0.51, 11.65], [4.52, 2.3, 12.97], [6.73, 0.38, 14.36], [4.5, 1.31, 15.65], [6.72, 2.24, 16.95], [4.48, 0.42, 18.24], [6.72, 1.33, 19.52], [4.48, 2.26, 20.83], [6.72, 0.43, 22.11], [4.48, 1.37, 23.42], [4.48, 4.14, 2.64], [6.72, 3.21, 3.94], [4.48, 5.06, 5.23], [6.72, 4.15, 6.53], [4.48, 3.25, 7.82], [6.72, 5.08, 9.11], [4.48, 4.17, 10.4], [6.73, 3.27, 11.67], [4.5, 5.03, 13.06], [6.72, 3.18, 14.4], [4.46, 4.04, 15.64], [6.72, 4.99, 16.94], [4.49, 3.17, 18.23], [6.72, 4.08, 19.52], [4.49, 5.01, 20.83], [6.72, 3.18, 22.12], [4.48, 4.12, 23.41], [4.48, 6.88, 2.64], [6.72, 5.96, 3.94], [4.48, 7.8, 5.23], [6.72, 6.9, 6.53], [4.48, 5.99, 7.82], [6.72, 7.83, 9.11], [4.52, 6.93, 10.44], [6.72, 6.0, 11.68], [4.51, 7.77, 13.07], [6.72, 5.89, 14.42], [4.5, 6.8, 15.65], [6.72, 7.76, 16.88], [4.48, 5.91, 18.23], [6.72, 6.83, 19.51], [4.48, 7.75, 20.82], [6.72, 5.92, 22.11], [4.48, 6.86, 23.42], [8.96, 4.14, 2.64], [11.2, 3.22, 3.94], [8.96, 5.06, 5.23], [11.2, 4.15, 6.54], [8.97, 3.25, 7.82], [11.2, 5.11, 9.12], [8.97, 4.17, 10.4], [11.21, 3.36, 11.7], [8.95, 5.03, 13.06], [11.21, 2.26, 14.35], [8.99, 4.04, 15.64], [11.21, 4.96, 16.91], [8.96, 3.17, 18.23], [11.21, 4.09, 19.53], [8.96, 5.01, 20.83], [11.2, 3.18, 22.11], [8.96, 4.12, 23.41], [8.96, 6.88, 2.64], [11.2, 5.96, 3.94], [8.96, 7.8, 5.23], [11.2, 6.9, 6.52], [8.97, 5.99, 7.82], [11.2, 7.83, 9.12], [8.93, 6.93, 10.44], [11.2, 6.04, 11.69], [8.94, 7.77, 13.07], [11.21, 5.85, 14.39], [8.95, 6.8, 15.65], [11.21, 7.72, 16.93], [8.97, 5.91, 18.23], [11.2, 6.82, 19.52], [8.96, 7.75, 20.82], [11.2, 5.93, 22.11], [8.96, 6.86, 23.42], [2.24, 0.6, 11.77]]}, "run_times": ["search for forms and paths on the learned potential PET-MAD, 14 runs (119 to 129 atoms): 2 to 3,370 s each on 8 vCPUs (AMD EPYC, Intel Xeon).", "search for forms and paths on the learned potential PET-MAD, 2 runs (119 to 121 atoms): 659 to 3,483 s each on 16 vCPUs (AMD EPYC).", "force constants on the learned potential PET-MAD, from which DFT's optimiser starts, 10 runs (119 to 120 atoms): 36 to 178 s each on 8 vCPUs (AMD EPYC, Intel Xeon).", "r²SCAN relaxations of forms, paths and saddles in the DFT code, 11 runs (119 to 120 atoms): 10 to 86 s each on one H100.", "r²SCAN single point, with a search for lower electronic states, in the DFT code, 20 runs (119 to 128 atoms): 27 to 44 s each on one H100.", "PBEsol stresses of the perfect crystal, for its lattice, in the DFT code (1 atoms): 4 s on 16 vCPUs (AMD EPYC).", "PBEsol single point, with a search for lower electronic states, in the DFT code, 8 runs (119 to 128 atoms): 13 to 32 s each on one H100.", "RPBE stresses of the perfect crystal, for its lattice, in the DFT code (1 atoms): 5 s on 16 vCPUs (AMD EPYC).", "RPBE single point, with a search for lower electronic states, in the DFT code, 8 runs (119 to 128 atoms): 14 to 22 s each on one H100.", "r²SCAN single point, with a search for lower electronic states, in the DFT code, 2 runs (120 to 128 atoms): 241 to 387 s each on 16 vCPUs (AMD EPYC).", "PBEsol single point, with a search for lower electronic states, in the DFT code, 2 runs (120 to 128 atoms): 88 to 232 s each on 16 vCPUs (AMD EPYC).", "RPBE single point, with a search for lower electronic states, in the DFT code, 2 runs (120 to 128 atoms): 81 to 228 s each on 16 vCPUs (AMD EPYC).", "r²SCAN relaxations of forms, paths and saddles in the DFT code, 5 runs (127 to 128 atoms): 210 to 758 s each on 8 vCPUs (AMD EPYC 9755)."]}